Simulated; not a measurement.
{"material": "amorphous Tm₂O₃ on monolayer MoS₂", "family": "amorphous insulators on monolayer channels", "design": {"channel": "MoS2", "host": "Tm", "guest": null, "share": 0.3, "nitrogen": 0}, "what": "band alignment of amorphous Tm₂O₃ and monolayer MoS₂, as the mean of 11 stacks", "method": "A stack is periodic, with one perfect trigonal prismatic sheet of 12 formula units between the two faces of a film of the insulator. The film was melted and quenched alone by the learned potential PET-MAD, with every mass set to 25 u, and four hydrogens on each face, which extra anions balance (two H₂O in an oxide). Restraints kept it within 21 Å, the anions apart, and each hydrogen on an anion near its face. That potential, with D3's dispersion, laid the sheet on the film and set the stack's height. Then r²SCAN+rVV10 relaxed its atoms for up to about eight steps at Γ, and r²SCAN at one other k-point lined up the sheet and the film's middle by the potentials at their atoms. The insulator's edges are medians over 4 cells of the glass alone, which PET-MAD quenched and r²SCAN relaxed. They are from PBE0 with 1/ε∞ of exact exchange, in one snapshot of PET-MAD's zero-point and 300 K vibrations. The sheet is cut from the 2H crystal, as r²SCAN+rVV10 relaxes that. Its edges are the free sheet's in HSE06, each moved as spin–orbit coupling moves r²SCAN's. The code is our DFT code, but for the crystal, the spin–orbit shifts and the glass's ε∞, which are VASP's. VASP is version 6.6.1, in our patched build r9 for the channel, and its unpatched build for the permittivity. Stacks and cells of the glass are tested by their structures, with limits of our own, and those that fail are left out of the means. A stack fails if its film flew apart in the melt, if its film is polarised, if it holds a molecule of N₂, or if it partly crystallised. A cell of the glass fails for either of the last two reasons, and also counts as partly crystallised if neighbouring cations' bond-order vectors q₆ overlap by over 0.5 on average. One with a bond between two anions is also run in r²SCAN on 2×2×2 k-points, and fails unless it has a gap of at least 0.5 eV there. Any that fail several tests are counted under only one. The method's own check against measurements was made without these tests. A film counts as polarised if its ions' formal charges, such as −2 for O, add up to a dipole of over 15 e Å, or if its potential varies by over 1 eV with depth. That potential is r²SCAN's at the atoms, less the bulk glass's, averaged over each of six layers 3 Å deep, and without the part that the two surfaces share in the median of this design's films. The optical permittivity is from r²SCAN in VASP.", "check_against_measurements": {"summary": "This method failed its check, against 20 barriers for holes by photoemission on MoS₂ and WS₂ of one or more layers. A change of insulator was 1.31 eV off (root mean square), where 0.5 was allowed and predicting no change gives 1.28. The values were 1.0 eV off, and the worst, one each of TiO₂ and ZnO, 2.5 eV. Three changes of channel on silica were 0.95 eV off, against 0.57. Six conduction edges by internal photoemission were from 0.4 eV too low to 1.4 eV too high. These figures are from before hydrogen was tethered to the anions in the melt. The channel's gap, which the barrier for electrons subtracts, is unchecked, as are the density, the permittivity and the bonds.", "properties": {}}, "known_limit": "Where our DFT code holds a lanthanide's 4f shell in the core, it uses pslibrary's PAW files with an added f projector. That projector was set by agreement with VASP, so a repeat in VASP isn't wholly independent.", "caveats": ["A stack has a gap if r²SCAN gives it over 0.3 eV at its one k-point. The others are averaged in, and the mean is unsound if they are the majority.", "The learned potential treated Tm as Lu. DFT has Tm with its 4f shell in the core, so the edges leave out any 4f levels.", "By our own rule, a cell is partly crystallised if its cations' strongest Bragg peak is over half a perfect crystal's. Glassy ones have 0.15 to 0.4 of it, and some lie between.", "The hybrid's gaps of these glasses can miss those of real films by about 2 eV either way. Silica's is 9.9 eV against a measured 8.9 (Afanas'ev and Stesmans, 2000).", "The quick quench leaves defects in some films, such as molecules of water, or silicon with under four anions."], "caution": "Some of these results are doubtful; see the notes after them.", "percent_of_stacks_with_a_gap": 100.0, "channel_gap_ev": 2.088, "values": {"electron_barrier_ev": 3.068, "hole_barrier_ev": 0.246, "insulator_gap_ev": 5.403, "density_g_cm3": 8.898, "optical_permittivity": 3.731}, "standard_errors_of_sampling": {"electron_barrier_ev": 0.173, "hole_barrier_ev": 0.11, "insulator_gap_ev": 0.145, "density_g_cm3": 0.068, "optical_permittivity": 0.022}, "standard_deviation_between_stacks_ev": 0.293, "with_the_glass_edges_from": {"r2scan": {"electron_barrier_ev": 2.485, "hole_barrier_ev": -0.753}, "hse06": {"electron_barrier_ev": 2.814, "hole_barrier_ev": -0.092}, "dielectric_dependent_pbe0_at_rest": {"electron_barrier_ev": 3.203, "hole_barrier_ev": 0.415}}, "tests_of_the_structures": {"stacks": {"calculated": 16, "passed": 11, "polarised": 1, "partly_crystallised": 4}, "cells_of_the_glass": {"calculated": 6, "passed": 4, "partly_crystallised": 2}}, "estimate_for_four_sheets": {"how": "No such stack was calculated. Four free sheets' edges are placed by the potentials at their outermost sheet's atoms, in the monolayer's line-up. They are from a 6×6 k-mesh, which can widen the gap by about 0.1 eV.", "electron_barrier_ev": 3.076, "hole_barrier_ev": 0.786, "channel_gap_ev": 1.541}, "definitions": "The barrier for holes is the channel's valence edge less the insulator's, and that for electrons is the insulator's conduction edge less the channel's. By our own rule, the glass's valence edge passes over one filled level for every 20 anions, which in oxides usually puts it 0.2 to 0.7 eV under the highest, and with nitrogen can put it further. Its conduction edge passes over up to as many empty levels that are spread over fewer than ten atoms.", "notes_on_the_results": {"caveats": ["The barriers rest on the dipoles of the film's faces, which the potential and the assumed amount of hydrogen set, and the standard errors leave that out. The potential feels no long-range field, and nothing keeps a film unpolarised. So a stack's barriers are for the film's middle, between faces whose own can differ by up to 1 eV in the stacks that count. An insulator that is grown on a sheet may meet it quite differently, and its screening of the sheet's gap isn't included."]}, "run_times": ["r²SCAN and HSE06 on the channel in our DFT code, 2 runs (3 to 12 atoms): 8 to 30 s each on 16 vCPUs (AMD EPYC, Intel Xeon).", "melt, quench and vibrations of the glass with PET-MAD, 6 runs (100 atoms): 1,040 to 2,305 s each on 4 vCPUs (AMD EPYC, Intel Xeon).", "r²SCAN relaxation of the glass in our DFT code, 6 runs (100 atoms): 101 to 878 s each on 16 vCPUs (AMD EPYC, Intel Xeon).", "levels of the glass in our DFT code, once with HSE06 and twice with dielectric-dependent PBE0, 6 runs (100 atoms): 205 to 472 s each on 16 vCPUs (AMD EPYC, Intel Xeon).", "melt and quench of the film with PET-MAD, 16 runs (122 atoms): 722 to 2,474 s each on 4 vCPUs (AMD EPYC, Intel Xeon).", "relaxation of the sheet on the film with PET-MAD and D3, 16 runs (158 atoms): 366 to 921 s each on 4 vCPUs (AMD EPYC).", "r²SCAN+rVV10 relaxation of the stack in our DFT code, 16 runs (158 atoms): 73 to 253 s each on 16 vCPUs (AMD EPYC, Intel Xeon)."]}